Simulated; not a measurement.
{"formula": "Ba2Sr3Sn4", "space_group": "P2_1/c", "property": "Mössbauer parameters", "of": {"nucleus": "119Sn"}, "method": {"name": "r²SCAN", "program": "dft", "known_error": "In our tests its isomer shifts missed 27 measured ones by 0.12 mm/s on average, and its splittings were typically a quarter off, and too large for tin(II)."}, "notes": ["The parameters are for atoms at rest. Velocities are for the γ ray of 23.87 keV. The splitting has the sign of eQVzz, for the excited level's tabulated quadrupole moment Q of −132 mb (Stone, IAEA, INDC(NDS)-0833, 2021). A site's number counts its element's sites in the structure's order.", "The hyperfine field rests on the calculated magnetic order, leaves out its orbital and dipolar parts, and isn't given as a value. At Sb in Pd₂MnSb it was 15% too large (Phys. Rev. C 13, OSTI 7362589).", "The isomer shift is against CaSnO₃ or SnO₂, from the density at the nucleus by a straight line that is fitted to the measured shifts of 27 sites. How well it ranks similar crystals hasn't been tested.", "Spin–orbit coupling is left out, which can move the gradients at and beside Sn. In our tests it moved some heavy elements' by next to nothing, and Bi's in Bi₂Se₃ by over half.", "The gradients are those of the magnetic state, whose order, uneven filling of the orbitals or slight distortion can give a site a gradient or an asymmetry that the structure's symmetry forbids."], "caution": "The crystal's structure or ground state is in some doubt; see the notes after the results.", "structure": {"cell": {"a": 9.233, "b": 9.032, "c": 8.66, "beta": 106.04}, "sites": [["Ba", "4e", 0.3039, 0.1757, 0.4232], ["Sr", "2a", 0, 0, 0], ["Sr", "4e", 0.2549, 0.6773, 0.2499], ["Sn", "4e", -0.0001, 0.1157, 0.6158], ["Sn", "4e", 0.4253, 0.5287, 0.6248]], "relaxed_in": "r²SCAN", "starting_structure": "a calculated one from the Alexandria database"}, "values": {"sites": {"Sn1": {"isomer_shift_mm_per_s": 1.97, "quadrupole_splitting_mm_per_s": -0.93, "Vzz_1e21_V_per_m2": 10.7, "asymmetry": 0.51, "Vzz_axis": "towards a neighbouring Sn", "contact_hyperfine_field_T": null}, "Sn2": {"isomer_shift_mm_per_s": 2.03, "quadrupole_splitting_mm_per_s": -0.78, "Vzz_1e21_V_per_m2": 8.88, "asymmetry": 0.62, "Vzz_axis": "towards a neighbouring Sn", "contact_hyperfine_field_T": null}}, "mean_isomer_shift_mm_per_s": 2.0}, "ground_state": {"method": "r²SCAN", "program": "dft", "energy_above_hull_meV_per_atom": 24, "magnetic_order": "ferromagnetic", "kind_of_order_is_decided_in_this_method": false}, "notes_on_the_results": {"notes": ["At Sn1 the calculation gives a contact hyperfine field of −2.9 T, counted as positive along the crystal's net spin moment.", "At Sn2 the calculation gives a contact hyperfine field of −1.3 T, counted as positive along the crystal's net spin moment.", "By Löwdin's projections, Sn1's valence shell holds 1.36 s and 3.10 p electrons, of which the p orbital along the axis of Vzz holds 0.88 electrons, and the two across it 1.11 each on average; Sn2's valence shell holds 1.39 s and 3.06 p electrons, of which the p orbital along the axis of Vzz holds 0.88 electrons, and the two across it 1.09 each on average. These counts move charge from anions to cations, so they compare only between sites with like neighbours, and to about 0.03 electron. In our tests such counts followed large changes of a gradient, but not always those of about 10%. In a few test crystals an s electron was worth about +3.6 mm/s of shift, and a p electron −0.4.", "The remaining notes are on the crystal's structure and ground state.", "The magnetic order is undecided, since the lowest states are too close to rank with confidence. DFT often gives a metal weak moments that the real one lacks, so this one's may not be real."]}, "run_times": {"this_property": ["r²SCAN single point with electric field gradients, 2 runs (18 atoms, spin-polarised): 3.5 min (150 k-points) and 6.7 min (280 k-points) on 16 vCPUs (Intel Xeon).", "r²SCAN single point (18 atoms, 150 k-points, spin-polarised): 3.8 min on 16 vCPUs (Intel Xeon).", "Together these used 3.7 vCPU-hours."]}}